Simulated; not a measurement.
{"formula": "Y3ScRu8", "space_group": "R3m", "property": "plasma frequency and Fermi velocity", "method": {"name": "r²SCAN", "program": "The DFT code and BoltzTraP2 26.3.1", "known_error": "In our tests on 28 metals, its plasma frequencies missed the measured ones by 13% in the median and were mostly too high, most of all in the magnets Fe and FeSn, at 1.7 and 2.6 times the measured."}, "notes": ["BoltzTraP2 interpolated the bands from 728 irreducible k-points. The sums over the Fermi surface are at 300 K, without spin–orbit coupling. The plasma frequency is Drude's, unscreened. All electrons are taken to have one mean free path λ, which isn't calculated. Correlations that make electrons heavier are left out.", "These are the figures of the magnetic order that is given, and can change much with that order."], "caution": "The crystal's structure or ground state is in some doubt; see the notes after the results.", "values": {"plasma_frequency_eV": 3.62, "rms_fermi_velocity_1e5_m_per_s": 3.23, "resistivity_times_mean_free_path_1e-16_ohm_m2": 13.9, "lowest_plasma_frequency_eV": 3.21, "highest_plasma_frequency_eV": 3.82, "resistivity_times_mean_free_path_along_best_axis_1e-16_ohm_m2": 12.5, "resistivity_times_mean_free_path_along_worst_axis_1e-16_ohm_m2": 17.7, "spin_polarisation_of_current_percent": -24}, "structure": {"cell": {"a": 5.275, "c": 25.841}, "sites": [["Y", "3a", 0, 0, 0], ["Y", "3a", 0, 0, 0.1258], ["Y", "3a", 0, 0, 0.5014], ["Sc", "3a", 0, 0, 0.6254], ["Ru", "3a", 0, 0, 0.3137], ["Ru", "3a", 0, 0, 0.8139], ["Ru", "9b", 0.1657, 0.8343, 0.8983], ["Ru", "9b", 0.1695, 0.8305, 0.3948]], "relaxed_in": "r²SCAN", "starting_structure": "a calculated one from the Alexandria database"}, "ground_state": {"method": "r²SCAN", "program": "dft", "energy_above_hull_meV_per_atom": 37, "magnetic_order": "ferromagnetic", "kind_of_order_is_decided_in_this_method": false}, "notes_on_the_results": {"notes": ["The plasma frequency is 3.82 eV in the ab plane and 3.21 along c, with a root mean square of 3.62.", "The resistivity times λ is 12.5 × 10⁻¹⁶ Ω m² in the ab plane and 17.7 along c, with a harmonic mean of 13.9.", "The mean plasma frequency is 2.23 eV for the majority spin and 2.86 eV for the minority spin, which add in squares. In these sums the two spins have 0.24 and 0.59 states per eV and atom, with root-mean-square velocities of 3.69 and 3.02 × 10⁵ m/s. With one relaxation time, the current's spin polarisation is 24%, in favour of the minority spin.", "The remaining notes are on the crystal's structure and ground state.", "The magnetic order is undecided, since the lowest states are too close to rank with confidence. DFT often gives a metal weak moments that the real one lacks, so this one's may not be real."]}, "run_times": {"this_property": ["r²SCAN single point with band energies, 8 runs (12 atoms, 500 k-points, spin-polarised): from 35 s (bands at 48 k-points) to 2.9 min (bands at 364 k-points) on 16 vCPUs, summing to 12 min.", "BoltzTraP2, band interpolation and Boltzmann transport, 4 runs (12 atoms): from 7 s (33 bands, 48 irreducible k-points) to 10 s (32 bands, 728 irreducible k-points) on 4 vCPUs (AMD EPYC), summing to 32 s.", "Together these used 3.3 vCPU-hours."]}}